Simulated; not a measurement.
{"material": "amorphous SiO₂/largely crystalline HfO₂ with an oxide layer of 50% Ba and 50% In", "family": "dipole layers between amorphous silica and largely crystalline hafnia", "design": {"dopant": "In", "codopant": "Ba", "share": 50}, "added_cations_1e14_per_cm2": {"Ba": 3.63, "In": 3.63}, "method": "Learned potentials made this structure. NEP89 quenched the two films, and PET-MAD relaxed them, and then, with every mass set to 25 u, melted the middle of the stack at 5000 K, held it at 3200 K for 4.5 ps, cooled it to 1400 K in 9 ps and then to 100 K, and relaxed it. r²SCAN at 500 eV (PAW, Γ point, dipole correction) then relaxed it for up to 12 steps, towards 0.12 eV/Å. Atoms tagged 0 stayed where the potentials put them, and those tagged 2 moved as one body. The undoped stacks' and crystalline oxides' values were calculated beforehand in the DFT code, with the same PAW files. A threshold shift is the vacuum step of a blank, which is the same stack with a layer of HfO₂, less this stack's.", "check_against_measurements": "This method missed its check: for six elements, differences between mean shifts were 0.32 V off, where 0.25 was allowed and predicting no change gives 0.44. That supports a large change's direction, and not its size. The other quantities are unchecked. No measured shift was compared for Ba. No measured shift was compared for In.", "limits": "There is no silicon channel, gate metal or fixed charge, and the layer was put at the interface by hand. The potentials have no explicit long-range electrostatics. PET-MAD's energies favour large dipoles more than r²SCAN's do, so it probably exaggerates differences between layers. The slab's free faces can set its gap. The melt's height is fixed by an assumed volume for each oxide, which the added thickness mostly repeats.", "note": "This is one small glass. Its step scatters from glass to glass by 0.6 to 1.2 V, depending on the layer, so only the mean of many is a prediction. A state's shares are as the DFT code divides it among the atoms, and another division would give other shares.", "zero_of_the_shifts": "The blank only adds HfO₂ to HfO₂, which should shift nothing, yet its vacuum step lies 0.26 ± 0.05 V from that of the stack with no layer, for an unknown cause. So the zero of these shifts is unsure by about that much, and those from the blank were mostly more negative than the measured ones.", "threshold_shift_of_all_cells_V": {"mean": -0.942, "standard_error": 0.076, "cells": 127, "mean_from_the_stack_with_no_layer": -0.672}, "r2SCAN": {"vacuum_step_hafnia_less_silica_eV": -0.674, "slab_gap_eV": 2.655, "highest_filled_state_shares": {"O": 0.93, "Si": 0.07, "Hf": 0.0, "Ba": 0.0, "In": 0.0}, "lowest_empty_state_shares": {"O": 0.56, "Si": 0.02, "Hf": 0.06, "Ba": 0.03, "In": 0.33}, "threshold_shift_V": -1.148, "largest_force_left_eV_per_angstrom": 0.055, "dopants": {"Ba": {"effective_coordination_number": 4.76, "oxygen_bond_angstrom": 2.668, "share_of_its_oxygens_on_Si": 0.85, "share_of_its_oxygens_on_Hf": 0.15}, "In": {"effective_coordination_number": 4.63, "oxygen_bond_angstrom": 2.112, "share_of_its_oxygens_on_Si": 0.36, "share_of_its_oxygens_on_Hf": 0.57}}, "Si_O_Si_bridges": 42, "oxygens_on_one_Si": 12, "O_O_bonds": 0}, "structure_from_the_learned_potentials": {"cell_angstrom": [10.5, 10.5, 29.0], "elements": "O O Si O O O O O O Si Si Si Si O O Si O Si O O O Si Si O O Si O O Si O O O O Si O Si Si O O Si O O O O O O O O Si O O O Si O O O O Si Si Si Si O Si Si O O O O O Si O O Hf O O Hf O Hf Hf O O O Hf Hf O O Hf O Hf O Hf O O O Hf O Hf O O O O O Hf O O O O O O O O O O O O O O O O Hf O O Hf Hf O O O Hf O O Hf Hf O O O Hf O O Hf Hf O Hf Hf Hf O Ba Ba O O O O Ba In O In Ba In O O O In O", "tags": "110010010100100011101110111010101001111001101001011001010110000100111010212121212121211122222212111112212222111211112111111211222211222212212122111111111111111111", "positions_angstrom": [[8.804, 7.707, 11.731], [4.318, 8.622, 9.87], [0.344, 5.976, 6.174], [9.718, 9.804, 5.363], [2.918, 1.662, 7.433], [4.152, 6.838, 7.861], [7.251, 0.693, 5.247], [6.647, 6.341, 11.421], [0.529, 8.757, 7.482], [6.996, 10.394, 11.417], [0.458, 9.596, 8.854], [3.5, 6.407, 6.434], [6.393, 3.695, 16.207], [6.832, 5.11, 6.724], [0.654, 3.058, 7.906], [5.507, 4.121, 6.593], [6.902, 10.366, 9.768], [9.579, 9.106, 11.458], [8.034, 5.638, 9.138], [6.113, 8.684, 7.867], [9.787, 9.887, 15.275], [4.956, 3.656, 9.679], [7.278, 7.551, 12.335], [4.323, 5.068, 5.977], [0.405, 9.056, 12.378], [1.71, 8.531, 13.212], [3.365, 6.746, 15.644], [5.189, 3.599, 8.101], [1.728, 1.819, 8.315], [5.562, 2.706, 5.721], [7.413, 7.168, 13.88], [8.28, 10.356, 7.45], [3.844, 4.609, 10.492], [6.818, 10.139, 8.134], [4.544, 0.043, 5.331], [2.995, 4.434, 11.944], [2.667, 5.945, 14.424], [3.28, 0.257, 11.266], [9.779, 9.142, 9.842], [5.759, 1.071, 5.884], [3.595, 9.379, 7.481], [6.259, 1.015, 12.269], [4.624, 2.144, 10.118], [9.48, 6.137, 7.104], [1.456, 4.758, 11.873], [8.721, 3.647, 7.455], [3.735, 7.748, 5.472], [1.776, 9.174, 9.744], [0.486, 8.895, 5.847], [8.659, 4.608, 11.527], [6.444, 8.926, 12.029], [1.92, 6.02, 6.652], [4.563, 8.34, 8.285], [3.264, 2.793, 12.226], [1.916, 9.595, 5.403], [6.382, 4.028, 10.359], [0.292, 7.362, 5.278], [3.064, 9.235, 10.693], [3.249, 1.817, 10.882], [8.717, 0.44, 5.979], [3.476, 9.358, 5.853], [0.119, 4.393, 5.696], [10.071, 3.192, 6.69], [7.487, 5.19, 10.624], [9.642, 1.796, 5.977], [0.574, 0.648, 8.478], [2.913, 8.415, 12.088], [1.973, 2.241, 9.959], [6.249, 4.671, 17.548], [8.234, 5.179, 7.591], [8.612, 10.356, 11.807], [5.866, 0.78, 7.48], [6.668, 5.73, 22.226], [8.618, 5.585, 18.185], [4.919, 6.844, 21.935], [6.872, 6.709, 18.306], [6.666, 4.357, 23.698], [4.98, 4.343, 19.449], [1.42, 3.067, 23.326], [6.742, 8.193, 19.767], [3.169, 4.358, 23.697], [4.65, 2.508, 18.641], [8.419, 8.317, 23.322], [3.224, 1.147, 18.27], [1.421, 9.572, 21.739], [8.208, 8.107, 17.671], [8.503, 4.192, 19.655], [8.467, 2.688, 18.326], [3.167, 5.73, 22.224], [3.168, 9.607, 23.698], [10.169, 0.484, 22.222], [10.168, 4.36, 23.699], [3.169, 1.917, 23.753], [6.669, 7.167, 23.751], [1.384, 9.231, 19.521], [1.42, 4.321, 21.742], [10.169, 6.913, 17.825], [1.42, 8.102, 17.668], [7.034, 9.914, 15.312], [1.332, 0.151, 18.027], [10.272, 3.09, 19.922], [8.417, 4.322, 21.743], [8.419, 3.066, 23.326], [10.208, 5.55, 20.149], [10.169, 1.919, 23.75], [3.168, 7.166, 23.749], [4.919, 1.595, 21.936], [10.169, 7.17, 23.75], [6.66, 3.115, 19.964], [10.095, 8.227, 19.502], [4.997, 7.448, 18.018], [8.417, 9.571, 21.738], [8.399, 0.295, 18.104], [10.173, 0.239, 20.059], [3.109, 8.105, 19.545], [3.095, 0.16, 20.05], [8.418, 6.846, 21.934], [6.647, 2.071, 16.588], [6.604, 5.599, 20.012], [6.653, 1.623, 18.647], [3.202, 5.235, 20.157], [6.686, 0.213, 20.107], [10.258, 1.656, 18.52], [6.668, 0.481, 22.226], [2.921, 1.402, 16.194], [9.79, 6.88, 15.881], [10.168, 9.61, 23.692], [1.42, 8.317, 23.322], [4.918, 9.568, 21.741], [1.42, 1.598, 21.935], [8.409, 9.393, 19.545], [1.355, 4.412, 19.619], [4.92, 4.319, 21.74], [6.669, 1.917, 23.752], [6.669, 9.608, 23.697], [4.919, 8.314, 23.324], [1.561, 6.987, 13.75], [8.418, 1.598, 21.934], [3.168, 0.481, 22.226], [3.049, 6.802, 17.676], [1.418, 6.847, 21.934], [4.9, 9.107, 19.593], [10.168, 5.732, 22.226], [4.92, 3.066, 23.324], [10.248, 1.798, 16.419], [4.838, 10.276, 14.264], [9.775, 5.042, 14.155], [3.686, 4.861, 17.798], [4.919, 10.45, 18.11], [1.892, 4.632, 15.014], [4.963, 3.606, 15.398], [0.219, 4.768, 9.882], [3.084, 3.535, 16.312], [2.161, 9.573, 14.355], [1.098, 0.193, 15.811], [6.122, 3.498, 13.034], [8.385, 8.334, 15.386], [1.802, 2.721, 18.466], [3.649, 5.327, 13.178], [7.535, 4.065, 15.135], [8.385, 0.838, 15.984], [1.226, 5.595, 17.972]]}, "structure_after_r2SCAN": {"cell_angstrom": [10.5, 10.5, 29.0], "elements": "O O Si O O O O O O Si Si Si Si O O Si O Si O O O Si Si O O Si O O Si O O O O Si O Si Si O O Si O O O O O O O O Si O O O Si O O O O Si Si Si Si O Si Si O O O O O Si O O Hf O O Hf O Hf Hf O O O Hf Hf O O Hf O Hf O Hf O O O Hf O Hf O O O O O Hf O O O O O O O O O O O O O O O O Hf O O Hf Hf O O O Hf O O Hf Hf O O O Hf O O Hf Hf O Hf Hf Hf O Ba Ba O O O O Ba In O In Ba In O O O In O", "tags": "110010010100100011101110111010101001111001101001011001010110000100111010212121212121211122222212111112212222111211112111111211222211222212212122111111111111111111", "positions_angstrom": [[8.789, 7.507, 11.579], [4.346, 8.594, 9.858], [0.344, 5.976, 6.174], [9.718, 9.804, 5.363], [2.887, 1.651, 7.308], [4.152, 6.838, 7.861], [7.251, 0.693, 5.247], [6.634, 6.086, 11.325], [0.529, 8.757, 7.482], [6.994, 10.18, 11.423], [0.458, 9.596, 8.854], [3.5, 6.407, 6.434], [6.333, 3.036, 15.971], [6.832, 5.11, 6.724], [0.654, 3.058, 7.906], [5.507, 4.121, 6.593], [6.923, 10.295, 9.772], [9.567, 8.918, 11.412], [8.046, 5.64, 9.116], [6.113, 8.684, 7.867], [9.793, 9.345, 14.971], [5.056, 3.483, 9.665], [7.288, 7.288, 12.231], [4.323, 5.068, 5.977], [0.421, 8.778, 12.274], [1.723, 8.198, 13.074], [3.27, 6.223, 15.622], [5.189, 3.599, 8.101], [1.719, 1.81, 8.282], [5.562, 2.706, 5.721], [7.465, 6.73, 13.717], [8.28, 10.356, 7.45], [4.004, 4.451, 10.503], [6.818, 10.139, 8.134], [4.544, 0.043, 5.331], [3.045, 4.252, 11.863], [2.599, 5.594, 14.316], [3.256, 0.11, 11.284], [9.775, 9.091, 9.807], [5.759, 1.071, 5.884], [3.595, 9.379, 7.481], [6.242, 0.776, 12.293], [4.699, 1.972, 10.098], [9.48, 6.137, 7.104], [1.521, 4.592, 11.71], [8.721, 3.647, 7.455], [3.735, 7.748, 5.472], [1.779, 9.106, 9.695], [0.486, 8.895, 5.847], [8.798, 4.48, 11.38], [6.472, 8.678, 11.96], [1.92, 6.02, 6.652], [4.563, 8.34, 8.285], [3.286, 2.624, 12.177], [1.916, 9.595, 5.403], [6.552, 3.768, 10.233], [0.292, 7.362, 5.278], [3.051, 9.114, 10.664], [3.293, 1.658, 10.838], [8.717, 0.44, 5.979], [3.476, 9.358, 5.853], [0.119, 4.393, 5.696], [10.071, 3.192, 6.69], [7.561, 5.005, 10.546], [9.642, 1.796, 5.977], [0.574, 0.648, 8.478], [2.881, 8.111, 11.918], [2.071, 2.138, 9.894], [6.166, 3.963, 17.326], [8.234, 5.179, 7.591], [8.608, 10.146, 11.838], [5.866, 0.78, 7.48], [6.587, 5.049, 21.925], [8.496, 4.907, 17.9], [4.838, 6.162, 21.634], [6.786, 6.054, 18.069], [6.586, 3.676, 23.397], [4.909, 3.638, 19.183], [1.339, 2.385, 23.025], [6.678, 7.506, 19.533], [3.089, 3.676, 23.396], [4.592, 1.803, 18.426], [8.338, 7.635, 23.021], [3.152, 0.499, 18.001], [1.34, 8.89, 21.438], [8.143, 7.457, 17.473], [8.386, 3.508, 19.352], [8.38, 2.026, 18.005], [3.087, 5.049, 21.923], [3.087, 8.926, 23.397], [10.088, -0.198, 21.921], [10.088, 3.678, 23.398], [3.088, 1.235, 23.452], [6.588, 6.485, 23.45], [1.31, 8.576, 19.266], [1.339, 3.64, 21.441], [10.111, 6.182, 17.699], [1.346, 7.363, 17.556], [7.052, 9.341, 15.157], [1.272, -0.535, 17.715], [10.135, 2.424, 19.661], [8.336, 3.64, 21.442], [8.338, 2.385, 23.025], [10.135, 4.895, 19.809], [10.088, 1.237, 23.449], [3.087, 6.484, 23.448], [4.838, 0.914, 21.635], [10.088, 6.488, 23.449], [6.6, 2.409, 19.695], [10.01, 7.56, 19.301], [4.921, 6.774, 17.826], [8.336, 8.89, 21.437], [8.365, -0.362, 17.816], [10.117, -0.431, 19.77], [3.054, 7.453, 19.367], [3.021, -0.503, 19.761], [8.337, 6.164, 21.634], [6.513, 1.4, 16.302], [6.524, 4.904, 19.738], [6.59, 0.941, 18.358], [3.108, 4.656, 19.814], [6.581, -0.484, 19.788], [10.185, 0.997, 18.269], [6.587, -0.201, 21.925], [2.855, 0.932, 15.956], [9.772, 6.275, 15.74], [10.087, 8.928, 23.391], [1.339, 7.635, 23.021], [4.837, 8.887, 21.44], [1.339, 0.916, 21.634], [8.335, 8.717, 19.257], [1.267, 3.696, 19.348], [4.839, 3.638, 21.439], [6.589, 1.235, 23.451], [6.588, 8.926, 23.396], [4.838, 7.633, 23.024], [1.54, 6.677, 13.642], [8.338, 0.916, 21.634], [3.087, -0.201, 21.925], [2.964, 6.089, 17.646], [1.337, 6.165, 21.633], [4.844, 8.446, 19.308], [10.087, 5.05, 21.925], [4.839, 2.384, 23.023], [10.221, 1.258, 16.171], [4.881, 10.155, 14.39], [9.762, 4.525, 13.96], [3.628, 4.13, 17.541], [4.807, 9.754, 17.769], [1.831, 4.2, 14.708], [4.928, 2.997, 15.108], [0.325, 5.052, 9.77], [3.012, 3.024, 15.941], [2.253, 9.218, 14.192], [1.053, -0.309, 15.564], [6.094, 3.308, 12.86], [8.431, 7.793, 15.27], [1.71, 1.975, 18.347], [3.678, 5.12, 13.113], [7.522, 3.426, 14.96], [8.382, 0.308, 15.693], [1.148, 4.825, 17.672]]}, "run_times": ["melt and quench of 2 cells with the learned potential PET-MAD, 64 runs (162 atoms): 2,210 to 11,181 s each on 4 vCPUs (AMD EPYC, Intel Xeon).", "r²SCAN relaxation, 127 runs (162 atoms): 112 to 1,257 s each on 16 vCPUs (AMD EPYC, Intel Xeon).", "HSE06 single point, 4 runs (162 atoms): 539 to 985 s each on 16 vCPUs (AMD EPYC, Intel Xeon)."]}